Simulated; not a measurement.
{"formula": "CaLa6In5", "space_group": "Immm", "property": "optical response and colour of a metal", "method": {"name": "r²SCAN", "program": "dft", "known_error": "In our tests on 21 metals, its reflectance near 633 nm missed the measured one by 4 percentage points in the median, but by 19 to 28 in copper, TiN and AuAl₂, and in an earlier test by 38 in VN."}, "notes": ["The spectrum is that of independent particles, without local fields or spin–orbit coupling. The free electrons' damping isn't calculated, but taken as 0.1 eV. The transitions between bands are smeared by 0.1 eV, and their lifetimes, which would smooth peaks and dips, are left out.", "A reflectance is a flat surface's at normal incidence, and the colour is that of its mirror reflection in daylight. They and ε are means over polarisations. The film is free-standing and has that mean ε, and the sunlight is AM1.5G. The sphere is far smaller than the wavelength, and a value for a range is a mean over photon energy.", "r²SCAN misplaces the f levels of La, so the transitions from or to them are unreliable.", "The lowest plasmon is taken as the first energy at which ε₁ rises through zero with an ε₂ under 2, or under 5 if that zero is sharp. The strongest peak of energy loss can lie far higher. Over 8 eV ε₁ often grazes zero, so the plasmon can be many eV wide, and another zero could have counted. Its energy hasn't been tested against measurement."], "structure": {"cell": {"a": 5.677, "b": 7.824, "c": 17.256}, "sites": [["Ca", "2a", 0, 0, 0], ["La", "4h", 0, 0.2255, 0.5], ["La", "8l", 0, 0.2577, 0.1768], ["In", "2d", 0.5, 0, 0.5], ["In", "4i", 0, 0, 0.3322], ["In", "4j", 0.5, 0, 0.1475]], "relaxed_in": "r²SCAN", "starting_structure": "a calculated one from the Alexandria database"}, "values": {"unscreened_plasma_energy_of_free_electrons_eV": 1.93, "least_unscreened_plasma_energy_over_polarisations_eV": 1.77, "polarisation_of_plasmon_and_onset": "along a", "lowest_plasmon_eV": 11.31, "interband_onset_eV": null, "reflectance_percent": {"450 nm": 54, "550 nm": 57, "633 nm": 58, "650 nm": 58}, "permittivity_at_633_nm": {"ε1": -3.3, "ε2": 21}, "interband_ε2": {"0.5 eV": 53, "0.75 eV": 45, "1 eV": 39, "1.25 eV": 33, "1.5 eV": 29, "2 eV": 21, "3 eV": 11, "5 eV": 6.9}, "plasmonic_quality_−ε1/ε2_at_633_nm": 0.15, "colour_CIELAB": {"L*": 80, "a*": 1, "b*": 2, "C*": 2}, "sunlight_absorbed_by_an_opaque_piece_percent": 41, "daylight_through_a_10_nm_film_percent": 25, "width_of_hyperbolic_range_eV": 0.0, "absorption_of_a_small_sphere_in_water_um2_per_um3": {"400 to 700 nm": 18, "700 to 1350 nm": 4.7}, "mean_interband_ε2_from_800_to_2500_nm": 39}, "ground_state": {"method": "r²SCAN", "program": "dft", "energy_above_hull_meV_per_atom": 61, "magnetic_order": "none"}, "notes_on_the_results": {"notes": ["The free electrons' plasma energy is 1.93 eV (2.0 along a, 1.8 along b and 2.0 along c). The plasmon is given for light polarised along a, where the crystal conducts best. That polarisation's ε₁ first rises through zero at 0.26 eV, but with an ε₂ of 78 that is too damped to count as a plasmon. The lowest zero that is sharp, or has little loss, is the plasmon at 11.31 eV.", "Up to 8 eV, the mean ε₂ of the transitions between bands has a local peak of 7.3 at 4.8 eV. For light polarised along a, the ε₂ of the transitions between bands is already over 1 at 0.3 eV, the lowest energy that is looked at, so no onset is given. A clear window, in which it stays under 1 just above the plasmon, is looked for only where the plasmon lies under 5 eV.", "At 633 nm, depending on the polarisation, it reflects 56% along a, 61% along b and 57% along c, a contrast of 5 points.", "The absorption of a small sphere of it in water has no strong, clear peak between 0.5 and 5 eV, but rises to 75 μm² per μm³ by 5 eV. The sphere's plasmon needs ε₁ near −3.5 and a small ε₂.", "From 4.36 eV to 4.77 eV, ε₁ is negative for one polarisation and positive for another, and that is the widest of several such stretches. But to count as hyperbolic it has to be larger in size than ε₂ in both, and no such range is 0.05 eV wide. Within that stretch it comes nearest at 4.68 eV, where ε is 0.55 + 7.0i along a, −1.7 + 7.1i along b and −0.11 + 6.5i along c."]}, "run_times": {"this_property": ["r²SCAN single point with independent-particle optics (12 atoms, 160 k-points, 80-point k-mesh for the optics, 252 bands, k·p interpolation between the k-points): 3.1 min on 4 vCPUs (AMD EPYC)."]}}